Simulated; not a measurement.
{"title": "Co-reactant's ligand exchange, on α-cristobalite SiO₂(101) with 4.9 single silanols per nm²: first Si(OEt)₄ binds at O–H and loses OEt as EtOH; and in this step H₂O replaces the grafted group's OEt with OH, releasing EtOH", "sort": "co-reactant's ligand exchange", "process": "Steps of this sort occur in a co-reactant's half-cycle of atomic layer deposition. These molecules and this surface are one of many combinations that were calculated for comparison, and need not be a working process.", "equation": "O–Si(OEt)₃* + H₂O → O–Si(OH)(OEt)₂* + EtOH", "notation": "A star marks what is bound to the surface. The atoms before a grafted atom count the surface's hydrogens that its ligands have taken, and it may be bonded to more. OEt is ethoxo.", "surface": "α-cristobalite SiO₂(101) with 4.9 single silanols per nm², carrying the product of O–H* + Si(OEt)₄ → O–Si(OEt)₃* + EtOH. Its Si atom is bonded to one O of the face's own", "molecules": ["Si(OEt)₄, tetraethoxysilane (TEOS)", "H₂O, water", "EtOH, ethanol"], "series": [{"series": "on several surfaces: first Si(OEt)₄ binds at X–H and loses OEt as EtOH; and in this step H₂O replaces the grafted group's OEt with OH, releasing EtOH", "what_changes": "the surface", "here": "α-cristobalite SiO₂(101) with 4.9 single silanols per nm²"}, {"series": "on α-cristobalite SiO₂(101) with 4.9 single silanols per nm²: first M(OEt)₄ binds at O–H and loses OEt as EtOH; and in this step H₂O replaces the grafted group's OEt with OH, releasing EtOH", "what_changes": "the central atom M", "here": "Si"}, {"series": "on α-cristobalite SiO₂(101) with 4.9 single silanols per nm²: first SiL₄ binds at O–H and loses L as HL; and in this step H₂O replaces the grafted group's L with OH, releasing HL", "what_changes": "the ligand L", "here": "OEt"}, {"series": "on α-cristobalite SiO₂(101) with 4.9 single silanols per nm²: first a precursor of Si binds at O–H and loses OEt as EtOH; and in this step H₂O replaces the grafted group's OEt with OH, releasing EtOH", "what_changes": "the rest of the precursor", "here": "Si(OEt)₄"}, {"series": "on α-cristobalite SiO₂(101) with 4.9 single silanols per nm²: first Si(OEt)₄ binds at O–H and loses OEt as EtOH; and in this step HY replaces the grafted group's OEt with Y, releasing EtOH", "what_changes": "the molecule HY", "here": "H₂O"}, {"series": "on α-cristobalite SiO₂(101) with 4.9 single silanols per nm²: first Si(OEt)₄ binds at O–H and loses OEt as EtOH; and in this step H₂O replaces the grafted group's OEt with OH, releasing EtOH, with or without a helper, whose own adsorption counts in energies from the gas", "what_changes": "the helping molecule", "here": "none"}, {"series": "on α-cristobalite SiO₂(101) with 4.9 single silanols per nm²: H₂O replaces one OEt of grafted Si(OEt)₄ after another", "what_changes": "the number of ligands already replaced", "here": 0}], "method": {"slab": "The slab was cut from the bulk crystal, with two sheets of tetrahedra. Its lowest layers are held at the bulk's places, and their cut bonds are capped with H. Its top was annealed with the learned potential PET-MAD-S 1.6, and r²SCAN+rVV10 then chose among several forms. The cell has r²SCAN+rVV10's own lattice constants. For this record DFT relaxed all but the 40 held atoms of the slab's 136 (Si₃₃C₆H₃₀O₆₇), in a periodic cell of 12.86 by 12.86 Å at 99° (1.63 nm²) that is 27.5 Å high.", "dft": "Plane-wave PAW DFT in our DFT code, with a cutoff of 540 eV (around which the plane waves fade out), the Γ point alone, Gaussian smearing of 0.01 eV and a dipole correction. Each gas is one molecule in a box, at the same cutoff. Structures were converged on r²SCAN+rVV10's own forces, to 0.03 eV/Å unless a doubt says otherwise, by our optimiser, in which a learned potential only chooses the next point. Each energy is then a single point with a search for lower electronic states, magnetic ones included. The values in HSE06-D3(BJ), rev-vdW-DF2, RPBE and ωB97M-V are such single points on r²SCAN+rVV10's structures, and not those methods' own minima or saddles. RPBE has no dispersion term, so can put a state that dispersion binds, as it does a large adsorbed molecule, far too high.", "search": "Paths were searched with the potential PET-MAD (PET-MAD-S 1.6, learned from r²SCAN without spin), with D3(BJ) added. From 8 choices of reacting atoms it relaxed 224 poses with the bonds half made, tried to climb from 32 of them to saddles, and drove the bonds from 20 other starts, and found 50 paths, repeats included. The choices were of these sorts: at the grafted Si, with the molecule's hydrogen going straight to the OEt; at the grafted Si, with the molecule's proton passed on by an OH bonded to one Si. A second learned potential made 172 further searches for saddles and relaxed 200 poses of the adsorbed gas. 10 of the lowest paths were then tried in DFT. The record gives one that runs downhill from the gas if there is one, and otherwise the lowest, preferring those without side reactions. Each saddle has a negative curvature in DFT, and was followed down on both sides. A lower path, or another reaction altogether, may exist. Any barrier between the gas and the path's start wasn't searched for in DFT.", "clusters": "A value “on a cluster” is the slab's in ωB97M-V, plus the named method's less ωB97M-V's on C2H14O6Si2, which is cut from each structure around the reacting atoms, with H on its 6 cut bonds. A gas is its own cluster. Those runs are our DFT code's, all-electron and scalar-relativistic, with the functionals in x2c-TZVPPall with added diffuse functions, and with no counterpoise correction. CCSD(T) is on restricted Hartree–Fock orbitals, with a frozen core and frozen natural orbitals, in x2c-TZVPPall, and MP2 adds the step to x2c-QZVPPall with diffuse functions, without extrapolating. Whatever the cluster leaves out, such as most of a molecule's binding by dispersion, stays the hybrid's. As a test of the cut, the change from r²SCAN+rVV10 to ωB97M-V in the barrier differs by 0.03 eV between cluster and slab, or 2% of that value.", "zero_point_terms": "They are harmonic, from the vibrations of 18 atoms at and around the reacting bonds, with all the others held. Each is for r²SCAN+rVV10's own states, and needn't suit a method whose value is between others.", "warnings": "The optimiser's points go through the program's interface for dynamics, which can warn of a trajectory's energy whenever the search jumps to an unrelated structure. A real change of electronic state at a given structure shows against its single point, and is then listed as a doubt."}, "known_errors": ["This sort of step missed our check against measurements. Against 4 measured apparent activation energies, of silanes with silica's OH and of water with Al–CH₃, with zero-point terms added, r²SCAN+rVV10 was off by 0.27 eV on average (31% of their mean size), and too low in 2. On the same structures the error was 0.26 eV (30%) in HSE06-D3(BJ), 0.28 eV (33%) in rev-vdW-DF2, 0.48 eV (56%) in RPBE. Of 5 differences over 0.3 eV between those cases, r²SCAN+rVV10 had the right sign in 3, and was off by 0.45 eV (55%) on average. One reference was measured in supercritical CO₂, and one is our slope through two measured rates. No barrier of a metal precursor, or on a nitride, was checked. As a rough test of energies, one molecule's ligand exchanges in r²SCAN+rVV10 released this share of a whole cycle's measured heat, which includes the film's condensation: 72% for Al₂O₃.", "In 97 random steps of this kind, searched with one potential, a second search with twice the tries found a path more than 0.1 eV lower, or one with no barrier, in 16, where barriers averaged 0.9 eV. Three slower ones hadn't ended, and neither search can find a mechanism that wasn't among its routes.", "On our structures, mostly of non-metals, VASP's single points repeated 133 of r²SCAN+rVV10's barriers to 0.008 eV on average (1% of their mean size), and 159 reaction energies to 0.012 eV (1%). A finer k-mesh moved such values by under 0.01 eV on average (under 1%), and by 0.17 eV at most.", "Energies are electronic ones, extrapolated to no smearing, with no zero-point, thermal or entropy terms and no spin–orbit coupling. They hold for this slab and coverage, and the slab's size wasn't varied for this case."], "doubts": ["Some of these results are doubtful; see the notes after them."], "reacting_bonds": {"site_and_mechanism": "at the grafted Si, with the molecule's proton passed on by an OH bonded to one Si", "bonds_to_form": ["Si112–O137", "H138–O104", "H108–O131"], "bonds_to_break": ["O137–H138", "O104–H108", "Si112–O131"]}, "outcome": "One saddle was found on the path.", "values": [{"quantity": "barrier", "definition": "The energy of the saddle less that of the adsorbed complex. The path itself starts 1.00 eV above the latter, and no barrier between those two was calculated.", "eV": {"r²SCAN+rVV10": 1.24, "CCSD(T) on a cluster": 1.49, "HSE06-D3(BJ)": 1.42, "rev-vdW-DF2": 1.26, "RPBE": 1.65, "ωB97M-V": 1.43}, "agreement": "The slab's 4 methods with dispersion span 0.19 eV, or 15% of r²SCAN+rVV10's value.", "zero_point_term_to_add_eV": {"r²SCAN+rVV10": -0.09}}, {"quantity": "saddle's energy from the gas", "definition": "The energy of the saddle less that of the reactants apart. It's negative where the saddle lies below the gas's level.", "eV": {"r²SCAN+rVV10": 0.49, "CCSD(T) on a cluster": 0.82, "HSE06-D3(BJ)": 0.69, "rev-vdW-DF2": 0.56, "RPBE": 1.27, "ωB97M-V": 0.76}, "agreement": "The slab's 4 methods with dispersion agree on the sign, and span 0.27 eV, or 55% of r²SCAN+rVV10's value. RPBE, without dispersion, has the same sign as r²SCAN+rVV10.", "zero_point_term_to_add_eV": {"r²SCAN+rVV10": 0.02}}, {"quantity": "reverse barrier", "definition": "The energy of the saddle less that of the path's end.", "eV": {"r²SCAN+rVV10": 0.62, "CCSD(T) on a cluster": 0.86, "HSE06-D3(BJ)": 0.69, "rev-vdW-DF2": 0.55, "RPBE": 0.93, "ωB97M-V": 0.83}, "agreement": "The slab's 4 methods with dispersion span 0.28 eV, or 45% of r²SCAN+rVV10's value.", "zero_point_term_to_add_eV": {"r²SCAN+rVV10": -0.07}}, {"quantity": "adsorption energy", "definition": "The energy of the adsorbed complex less that of the reactants apart. It's negative where the gas binds, before it reacts. Only places near the reacting sites were searched.", "eV": {"r²SCAN+rVV10": -0.75, "CCSD(T) on a cluster": -0.67, "HSE06-D3(BJ)": -0.74, "rev-vdW-DF2": -0.7, "RPBE": -0.38, "ωB97M-V": -0.68}, "agreement": "The slab's 4 methods with dispersion agree on the sign, and span 0.07 eV, or 9% of r²SCAN+rVV10's value. RPBE, without dispersion, has the same sign as r²SCAN+rVV10.", "zero_point_term_to_add_eV": {"r²SCAN+rVV10": 0.11}}, {"quantity": "reaction energy", "definition": "The energy of the products apart less that of the reactants apart. It's negative where the step releases energy. The surface after was relaxed from this path's end, and may not be in its lowest form.", "eV": {"r²SCAN+rVV10": 0.25, "CCSD(T) on a cluster": 0.32, "HSE06-D3(BJ)": 0.29, "rev-vdW-DF2": 0.29, "RPBE": -0.13, "ωB97M-V": 0.3}, "agreement": "The slab's 4 methods with dispersion agree on the sign, and span 0.05 eV, or 20% of r²SCAN+rVV10's value. RPBE, without dispersion, has the opposite sign to r²SCAN+rVV10.", "zero_point_term_to_add_eV": {"r²SCAN+rVV10": 0.05}}, {"quantity": "reaction energy to the lowest product found", "definition": "The same equation's energy, to the lowest product of a separate search over sites and conformers, which a learned potential proposed and DFT relaxed. No path to that product was calculated. This case's series take this value. Its route or site, before it relaxed: at the grafted Si, with the molecule's proton passed on by an OH bonded to one Si. In it O97 is bonded to H138 and Si73; Si112 is bonded to O115, O98, O123 and O137; O137 is bonded to H139 and Si112; H138 is bonded to O97.", "eV": {"r²SCAN+rVV10": 0.11, "HSE06-D3(BJ)": 0.12, "rev-vdW-DF2": 0.13, "RPBE": -0.16, "ωB97M-V": 0.15}, "agreement": "The slab's 4 methods with dispersion agree on the sign, and span 0.04 eV, or 36% of r²SCAN+rVV10's value. RPBE, without dispersion, has the opposite sign to r²SCAN+rVV10."}, {"quantity": "reaction energy before anything leaves", "definition": "The energy of the path's end less that of the reactants apart.", "eV": {"r²SCAN+rVV10": -0.13, "CCSD(T) on a cluster": -0.04, "HSE06-D3(BJ)": 0.0, "rev-vdW-DF2": 0.01, "RPBE": 0.35, "ωB97M-V": -0.08}, "agreement": "The slab's 4 methods with dispersion lie on both sides of zero, and span 0.14 eV, or 108% of r²SCAN+rVV10's value. RPBE, without dispersion, has the opposite sign to r²SCAN+rVV10.", "zero_point_term_to_add_eV": {"r²SCAN+rVV10": 0.09}}, {"quantity": "desorption energy of what leaves", "definition": "The energy of the products apart less that of the path's end. It includes the surface's relaxation afterwards, and no barrier to it was searched for.", "eV": {"r²SCAN+rVV10": 0.38, "CCSD(T) on a cluster": 0.36, "HSE06-D3(BJ)": 0.29, "rev-vdW-DF2": 0.28, "RPBE": -0.48, "ωB97M-V": 0.38}, "agreement": "The slab's 4 methods with dispersion agree on the sign, and span 0.10 eV, or 26% of r²SCAN+rVV10's value. RPBE, without dispersion, has the opposite sign to r²SCAN+rVV10.", "zero_point_term_to_add_eV": {"r²SCAN+rVV10": -0.04}}], "rate_constants": {"about": "log₁₀ of rates in s⁻¹ over one saddle at one site, by harmonic transition-state theory. Each takes its method's energies, and r²SCAN+rVV10's quantum vibrations of the atoms that the zero-point terms cover, with those under 50 cm⁻¹ raised to that. The spread is that of the methods with dispersion. It isn't the whole error, since tunnelling, other paths, anharmonic motion and the other atoms' entropy are left out. None is given where a barrier is too low for the theory, or from a molecule that the method binds by under 3kT. They haven't been checked against measurements, and aren't rates of growth or etching.", "tables": [{"of": "From the gas over the saddle. It's for a free site and an ideal gas at 1 Torr, and holds while adsorbed molecules mostly desorb again. None is given where they would mostly fill the site.", "rates": [{"celsius": 100, "log10_per_second": {"r²SCAN+rVV10": -5.4, "CCSD(T) on a cluster": -9.8, "HSE06-D3(BJ)": -8.0, "rev-vdW-DF2": -6.4, "RPBE": -16.0, "ωB97M-V": -9.0}, "spread_in_decades": 4.4}, {"celsius": 200, "log10_per_second": {"r²SCAN+rVV10": -4.1, "CCSD(T) on a cluster": -7.6, "HSE06-D3(BJ)": -6.2, "rev-vdW-DF2": -4.9, "RPBE": -12.5, "ωB97M-V": -7.0}, "spread_in_decades": 3.5}, {"celsius": 300, "log10_per_second": {"r²SCAN+rVV10": -3.3, "CCSD(T) on a cluster": -6.2, "HSE06-D3(BJ)": -5.1, "rev-vdW-DF2": -4.0, "RPBE": -10.2, "ωB97M-V": -5.7}, "spread_in_decades": 2.9}, {"celsius": 400, "log10_per_second": {"r²SCAN+rVV10": -2.8, "CCSD(T) on a cluster": -5.2, "HSE06-D3(BJ)": -4.2, "rev-vdW-DF2": -3.3, "RPBE": -8.6, "ωB97M-V": -4.8}, "spread_in_decades": 2.4}]}, {"of": "From the adsorbed complex over the saddle. The molecule can desorb instead, so this doesn't rank gases by how readily they react.", "rates": [{"celsius": 100, "log10_per_second": {"r²SCAN+rVV10": -3.6, "CCSD(T) on a cluster": -7.0, "HSE06-D3(BJ)": -6.1, "rev-vdW-DF2": -3.9, "RPBE": -9.2, "ωB97M-V": -6.3}, "spread_in_decades": 3.4}, {"celsius": 200, "log10_per_second": {"r²SCAN+rVV10": -0.5, "CCSD(T) on a cluster": -3.2, "HSE06-D3(BJ)": -2.4, "rev-vdW-DF2": -0.7, "RPBE": -4.9, "ωB97M-V": -2.6}, "spread_in_decades": 2.7}, {"celsius": 300, "log10_per_second": {"r²SCAN+rVV10": 1.6, "CCSD(T) on a cluster": -0.7, "HSE06-D3(BJ)": -0.1, "rev-vdW-DF2": 1.4, "RPBE": -2.1, "ωB97M-V": -0.2}, "spread_in_decades": 2.3}, {"celsius": 400, "log10_per_second": {"r²SCAN+rVV10": 3.0, "CCSD(T) on a cluster": 1.1, "HSE06-D3(BJ)": 1.6, "rev-vdW-DF2": 2.8, "RPBE": -0.1, "ωB97M-V": 1.5}, "spread_in_decades": 1.9}]}, {"of": "Backwards from the path's end over the saddle. The molecule can desorb instead, so this doesn't rank gases by how readily they react.", "rates": [{"celsius": 100, "log10_per_second": {"r²SCAN+rVV10": 3.9, "CCSD(T) on a cluster": 0.6, "HSE06-D3(BJ)": 2.9, "rev-vdW-DF2": 4.8, "RPBE": null, "ωB97M-V": 0.9}, "spread_in_decades": 4.2}, {"celsius": 200, "log10_per_second": {"r²SCAN+rVV10": 5.2, "CCSD(T) on a cluster": 2.7, "HSE06-D3(BJ)": 4.5, "rev-vdW-DF2": 5.9, "RPBE": null, "ωB97M-V": 2.9}, "spread_in_decades": 3.2}, {"celsius": 300, "log10_per_second": {"r²SCAN+rVV10": 6.1, "CCSD(T) on a cluster": 4.0, "HSE06-D3(BJ)": 5.5, "rev-vdW-DF2": 6.7, "RPBE": null, "ωB97M-V": 4.2}, "spread_in_decades": 2.7}, {"celsius": 400, "log10_per_second": {"r²SCAN+rVV10": 6.7, "CCSD(T) on a cluster": 4.9, "HSE06-D3(BJ)": 6.2, "rev-vdW-DF2": 7.2, "RPBE": null, "ωB97M-V": 5.1}, "spread_in_decades": 2.3}]}]}, "notes": ["Si112–O131 parted between intermediate 1 and the path's end, along a rough scan that rose by 0.03 eV at most and stayed below the highest saddle.", "Where two minima follow each other on the path, the saddle between them wasn't located. They can differ in conformation or in bonding."], "states": {"about": "All of these are r²SCAN+rVV10's, unless a key names another method. An atom's number is its place in the cell, and a bonded neighbour is any atom within about 1.3 times the sum of the covalent radii, which at a saddle can be a mere contact. Energies count from the surface before the step, with any arriving gas far away. An imaginary wavenumber is from DFT's curvature along a direction that the optimiser's model gave, so its size is a lower limit. Stiff vibrations are the harmonic ones above 1300 cm⁻¹, of the atoms around the reacting bonds alone. A slab's gap and edges are those of the whole thin slab at its k-points, surface states and underside included, so they aren't the material's own. Where a molecule has no bound empty level, its LUMO is a state of its box. The dipole is the whole cell's, and is positive where its positive end is on top.", "in_order": [{"state": "the surface before the step", "is": "a minimum", "lengths_Å": {"H108–O131": 1.8, "O104–H108": 0.97, "Si112–O131": 1.63}, "bonded_neighbours_Å": {"O104": "H108 0.97, Si81 1.60", "H108": "O104 0.97", "Si112": "O115 1.61, O98 1.61, O131 1.63, O123 1.63", "O131": "C130 1.45, Si112 1.63"}, "bader_charges_e": {"O104": -1.49, "H108": 0.65, "Si112": 3.33, "O131": -1.42}, "gap_eV": {"r²SCAN+rVV10": 6.05, "HSE06-D3(BJ)": 7.08}, "band_edges_from_the_vacuum_eV": {"r²SCAN+rVV10": {"highest_filled": -7.14, "lowest_empty": -1.09}, "HSE06-D3(BJ)": {"highest_filled": -7.99, "lowest_empty": -0.9}}, "dipole_e_Å": 0.33}, {"state": "the arriving gas", "is": "a molecule of H₂O", "lengths_Å": {"O137–H138": 0.96}, "stiff_vibrations_per_cm": [1642, 3811, 3913], "bonded_neighbours_Å": {"O137": "H138 0.96, H139 0.96", "H138": "O137 0.96"}, "bader_charges_e": {"O137": -1.13, "H138": 0.57}, "homo_lumo_gap_eV": {"r²SCAN+rVV10": 7.22, "HSE06-D3(BJ)": 7.97}}, {"state": "the adsorbed complex", "is": "a minimum off the path, the lowest that was found with the gas whole, which may lie at another site", "energy_eV": -0.75, "lengths_Å": {"O137–H138": 0.99, "H138–O105": 1.69, "O137–H103": 1.76}, "bonded_neighbours_Å": {"H103": "O100 0.97", "O105": "H109 0.99, Si82 1.63", "O137": "H139 0.96, H138 0.99", "H138": "O137 0.99"}, "bader_charges_e": {"H103": 0.65, "O105": -1.5, "O137": -1.22, "H138": 0.65, "sum over the atoms from the gas": 0.02}, "gap_eV": {"r²SCAN+rVV10": 6.14, "HSE06-D3(BJ)": 7.01}, "dipole_e_Å": 0.61}, {"state": "the path's start", "is": "a minimum", "energy_eV": 0.25, "lengths_Å": {"Si112–O137": 2.03, "H138–O104": 1.85, "H108–O131": 1.85, "O137–H138": 0.98, "O104–H108": 0.98, "Si112–O131": 1.67}}, {"state": "the saddle", "is": "a saddle", "energy_eV": 0.49, "lengths_Å": {"Si112–O137": 1.8, "H138–O104": 1.43, "H108–O131": 1.18, "O137–H138": 1.07, "O104–H108": 1.24, "Si112–O131": 1.79}, "angles_deg": {"H138–O137–Si112": 115, "O131–Si112–O137": 81, "O137–H138–O104": 161, "H108–O104–H138": 75, "O104–H108–O131": 160, "Si112–O131–H108": 116}, "imaginary_wavenumber_per_cm": 668, "bonded_neighbours_Å": {"O104": "H108 1.24, Si81 1.60", "H108": "O131 1.18, O104 1.24", "Si112": "O98 1.63, O115 1.65, O123 1.75, O131 1.79, O137 1.80", "O131": "H108 1.18, C130 1.45, Si112 1.79", "O137": "H139 0.99, H138 1.07, Si112 1.80", "H138": "O137 1.07"}, "bader_charges_e": {"O104": -1.51, "H108": 0.65, "Si112": 3.34, "O131": -1.34, "O137": -1.38, "H138": 0.66}, "gap_eV": {"r²SCAN+rVV10": 5.82, "HSE06-D3(BJ)": 6.83}, "dipole_e_Å": 0.38}, {"state": "intermediate 1", "is": "a minimum", "energy_eV": -0.1, "lengths_Å": {"Si112–O137": 1.67, "H138–O104": 0.98, "H108–O131": 0.97, "O137–H138": 1.77, "O104–H108": 1.95, "Si112–O131": 2.04}}, {"state": "the path's end", "is": "a minimum", "energy_eV": -0.13, "lengths_Å": {"Si112–O137": 1.63, "H138–O104": 0.97, "H108–O131": 0.97, "O137–H138": 1.96, "O104–H108": 2.51, "Si112–O131": 3.05}, "bonded_neighbours_Å": {"O104": "H138 0.97, Si81 1.61", "H108": "O131 0.97", "Si112": "O98 1.60, O115 1.61, O137 1.63, O123 1.68", "O131": "H108 0.97, C130 1.43", "O137": "H139 0.97, Si112 1.63", "H138": "O104 0.97"}, "bader_charges_e": {"O104": -1.49, "H108": 0.6, "Si112": 3.34, "O131": -1.17, "O137": -1.44, "H138": 0.65}, "gap_eV": {"r²SCAN+rVV10": 4.91, "HSE06-D3(BJ)": 5.97}, "dipole_e_Å": 0.29}, {"state": "the surface after the step", "is": "a minimum", "lengths_Å": {"Si112–O137": 1.63, "H138–O104": 0.97, "O137–H138": 1.88}, "stiff_vibrations_per_cm": [3567, 3650], "bonded_neighbours_Å": {"O104": "H138 0.97, Si81 1.62", "Si112": "O98 1.60, O115 1.61, O137 1.63, O123 1.66", "O137": "H139 0.97, Si112 1.63", "H138": "O104 0.97"}, "bader_charges_e": {"O104": -1.48, "Si112": 3.33, "O137": -1.45, "H138": 0.64}, "gap_eV": {"r²SCAN+rVV10": 6.34, "HSE06-D3(BJ)": 7.36}, "band_edges_from_the_vacuum_eV": {"r²SCAN+rVV10": {"highest_filled": -7.38, "lowest_empty": -1.04}, "HSE06-D3(BJ)": {"highest_filled": -8.23, "lowest_empty": -0.87}}, "dipole_e_Å": 0.4}, {"state": "the leaving gas", "is": "a molecule of C₂H₆O", "lengths_Å": {"H108–O131": 0.96}, "bonded_neighbours_Å": {"H108": "O131 0.96", "O131": "H108 0.96, C130 1.43"}, "bader_charges_e": {"H108": 0.56, "O131": -1.11}, "homo_lumo_gap_eV": {"r²SCAN+rVV10": 6.35, "HSE06-D3(BJ)": 6.97}}]}, "structures": {"about": "Positions in Å of the reacting groups and the atoms that hold them, with the vacuum along +z. The slab is periodic in its plane, so two bonded atoms may be printed a cell apart. The minima and saddles are r²SCAN+rVV10's.", "the path's start": "Si81 5.07 12.25 12.80; O98 1.32 11.43 13.70; O104 4.96 11.69 14.31; H108 4.29 11.03 14.60; Si112 1.45 11.40 15.33; O115 0.48 10.17 15.90; O123 0.39 12.68 15.71; C129 2.86 9.22 17.72; C130 3.00 9.27 16.21; O131 2.87 10.61 15.72; H132 1.87 9.54 18.02; H133 3.03 8.20 18.08; H134 3.60 9.88 18.19; H135 3.99 8.93 15.90; H136 2.26 8.62 15.73; O137 2.77 12.93 15.45; H138 3.68 12.71 15.17; H139 2.48 13.74 14.99", "the saddle": "Si81 5.05 12.27 12.86; O98 1.05 11.34 13.74; O104 4.72 11.76 14.34; H108 3.88 10.94 14.75; Si112 1.48 11.57 15.29; O115 0.81 10.57 16.41; O123 0.33 12.87 15.53; C129 3.34 8.69 16.84; C130 2.88 9.08 15.46; O131 2.92 10.51 15.29; H132 2.68 9.12 17.60; H133 3.33 7.60 16.94; H134 4.36 9.04 17.02; H135 3.54 8.66 14.71; H136 1.86 8.75 15.27; O137 2.76 12.84 15.37; H138 3.70 12.55 14.96; H139 2.46 13.70 15.00", "the path's end": "Si81 5.09 12.28 12.84; O98 0.93 11.25 13.78; O104 4.96 11.61 14.29; H108 4.00 9.34 14.76; Si112 1.04 11.70 15.31; O115 0.66 10.55 16.37; O123 -0.10 12.93 15.47; C129 2.70 7.98 17.04; C130 2.60 8.25 15.55; O131 3.17 9.51 15.21; H132 2.23 8.78 17.60; H133 2.22 7.03 17.29; H134 3.75 7.92 17.35; H135 3.09 7.45 14.99; H136 1.55 8.26 15.24; O137 2.50 12.36 15.63; H138 4.12 11.65 14.79; H139 2.57 13.27 15.31"}, "notes_on_the_results": {"doubts": ["The path's start lies 1.00 eV above the adsorbed complex. No path up to it was converged, so a higher saddle may lie there. Or a much easier way may start from that complex."]}, "run_times": ["search for the lowest product with the learned potential PET-MAD and D3(BJ), 2 runs (139 to 145 atoms): 588 to 712 s each on 16 vCPUs (AMD EPYC, Intel Xeon).", "first guesses at the step's saddles with the learned potential PET-MAD and D3(BJ), 2 runs (139 to 145 atoms): 440 to 805 s each on 16 vCPUs (AMD EPYC, Intel Xeon).", "relaxations with a learned potential, and not DFT, 3 runs (130 to 139 atoms): 42 to 69 s each on one shared H100.", "checks of the proposed structures with the learned potential PET-MAD and D3(BJ), 3 runs (139 to 145 atoms): 48 to 2,141 s each on 8 vCPUs (AMD EPYC, Intel Xeon).", "r²SCAN+rVV10 relaxation in our DFT code, with the learned potential PET-MAD choosing the steps, 16 runs (112 to 139 atoms): 32 to 151 s each on 16 vCPUs (AMD EPYC).", "r²SCAN+rVV10 single point in our DFT code, with a search for lower electronic states, 20 runs (112 to 139 atoms): 43 to 87 s each on 16 vCPUs (AMD EPYC, Intel Xeon).", "r²SCAN+rVV10 relaxation of a molecule in our DFT code, with the learned potential PET-MAD choosing the steps (33 atoms): 28 s on 16 vCPUs (AMD EPYC).", "r²SCAN+rVV10 single point of a molecule in our DFT code, with a search for lower electronic states (33 atoms): 28 s on 16 vCPUs (AMD EPYC).", "search for the step's paths with the learned potential PET-MAD and D3(BJ) (139 atoms): 4,816 s on 16 vCPUs (AMD EPYC).", "searches for saddles and their ends with a learned potential, and not DFT, 3 runs (139 atoms): 43 to 243 s each on one shared H100.", "turning groups about their bonds, with no energies: 2 s on 4 vCPUs (AMD EPYC).", "r²SCAN+rVV10 relaxation of a molecule in our DFT code, with the learned potential PET-MAD choosing the steps, 3 runs (3 to 9 atoms): 12 to 39 s each on 8 vCPUs (AMD EPYC).", "r²SCAN+rVV10 single point of a molecule in our DFT code, with a search for lower electronic states, 3 runs (3 to 9 atoms): 15 to 32 s each on 8 vCPUs (AMD EPYC).", "r²SCAN+rVV10 search for saddles and their ends in our DFT code, with the learned potential PET-MAD choosing the steps, 2 runs (139 atoms): 361 to 2,045 s each on 16 vCPUs (AMD EPYC, Intel Xeon).", "rev-vdW-DF2 single point in our DFT code, with a search for lower electronic states, 2 runs (130 to 136 atoms): 54 to 55 s each on 16 vCPUs (AMD EPYC).", "RPBE single point in our DFT code, with a search for lower electronic states, 2 runs (130 to 136 atoms): 42 to 44 s each on 16 vCPUs (AMD EPYC).", "HSE06-D3(BJ) single point in our DFT code, with a search for lower electronic states, 2 runs (130 to 136 atoms): 17 to 18 s each on one H200.", "ωB97M-V single point in our DFT code, with a search for lower electronic states, 2 runs (130 to 136 atoms): 25 to 26 s each on one H200.", "rev-vdW-DF2 single point of a molecule in our DFT code, with a search for lower electronic states, 2 runs (3 to 9 atoms): 11 to 22 s each on 8 vCPUs (AMD EPYC, Intel Xeon).", "RPBE single point of a molecule in our DFT code, with a search for lower electronic states, 2 runs (3 to 9 atoms): 6 to 11 s each on 8 vCPUs (AMD EPYC, Intel Xeon).", "HSE06-D3(BJ) single point of a molecule in our DFT code, with a search for lower electronic states, 2 runs (3 to 9 atoms): 12 to 28 s each on 8 vCPUs (AMD EPYC).", "ωB97M-V single point of a molecule in our DFT code, with a search for lower electronic states, 2 runs (3 to 9 atoms): 34 to 46 s each on 8 vCPUs (AMD EPYC).", "rev-vdW-DF2 single points on 4 structures in our DFT code, with a search for lower electronic states (139 atoms): 199 s on 16 vCPUs (AMD EPYC).", "RPBE single points on 4 structures in our DFT code, with a search for lower electronic states (139 atoms): 125 s on 16 vCPUs (AMD EPYC).", "HSE06-D3(BJ) single points on 4 structures in our DFT code, with a search for lower electronic states (139 atoms): 52 s on one H200.", "ωB97M-V single points on 4 structures in our DFT code, with a search for lower electronic states (139 atoms): 100 s on one H200.", "r²SCAN+rVV10 force constants by finite differences in our DFT code, 5 runs (130 to 139 atoms): 557 to 1,336 s each on 16 vCPUs (AMD EPYC).", "r²SCAN+rVV10 force constants by finite differences in our DFT code, 2 runs (3 to 9 atoms): 35 to 241 s each on 8 vCPUs (AMD EPYC, Intel Xeon).", "single points of a molecule or a capped cluster in HSE06-D3(BJ), ωB97M-V, r²SCAN+rVV10, in a triple-zeta basis, in our DFT code, 7 runs (3 to 24 atoms): 4 to 24 s each on 8 vCPUs (AMD EPYC, Intel Xeon).", "CCSD(T) of a molecule or a capped cluster in a triple-zeta basis, with MP2 in a quadruple-zeta one, in our DFT code, 2 runs (15 to 21 atoms): 39 to 131 s each on 16 vCPUs (AMD EPYC).", "CCSD(T) of a molecule or a capped cluster in a triple-zeta basis, with MP2 in a quadruple-zeta one, in our DFT code, 2 runs (3 to 9 atoms): 4 to 17 s each on 8 vCPUs (AMD EPYC).", "CCSD(T) of a molecule or a capped cluster in a triple-zeta basis, with MP2 in a quadruple-zeta one, in our DFT code, 3 runs (24 atoms): 67 to 77 s each on 32 vCPUs (AMD EPYC)."]}